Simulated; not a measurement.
{"formula": "Ra2SrSe3", "space_group": "P-3m1", "property": "point defect", "of": {"defect": "Se vacancy", "site": ["Se", "2d", "1/3", "2/3", 0.8514]}, "method": {"name": "r²SCAN+rVV10 supercell at one k-point, searched from several starting structures in PBEsol, corrected for its size, and set against HSE06's band edges", "program": "VASP 6.6.1, with our DFT code for the band edges and the permittivity, and pydefect 0.10.1 for the correction", "known_error": "Seven anion vacancies' levels were 0.6 eV from measured ones on average; formation energies were 0.5 eV off for Schottky and Frenkel pairs, nearly all in halides, and a like calculation of neutral oxygen vacancies was 0.8 eV off."}, "notes": ["Charges from +2 to 0 were calculated, in a supercell of 54 atoms whose images lie 14.0 Å apart. There, at one mean-value k-point, away from Γ, VASP relaxed seven defect structures with PBEsol, and then, with r²SCAN+rVV10, the best at each charge that the defect held. A relaxation stops, often at its first step in the second functional, once it is predicted to gain under 4 meV more in the first or 8 meV in the second, and that gain is counted. One that runs out of steps may have up to 50 meV left. The size correction (after Kumagai and Oba) uses a static permittivity of 11.4 to 11.6 by axis. Of two sites it is on the one that is lowest at a charge of +2, by 0.03 eV in PBEsol. Its other charges were started only there, and on another site its levels may differ.", "The remaining notes are on the crystal's structure and ground state.", "Nearly all the compounds of Ra from which the hull is built are copies of like elements' compounds, so a missing competing phase is likelier than usual.", "The gap in r²SCAN+rVV10 is typically 20 to 30% too narrow, by our tests.", "With spin–orbit coupling a gap in r²SCAN+rVV10 is usually too narrow, so it needn't be nearer the real one than the gap without."], "caution": "Some of these results are doubtful; see the notes after them.", "structure": {"cell": {"a": 4.67, "c": 11.512}, "sites": [["Ra", "2d", "1/3", "2/3", 0.3243], ["Sr", "1a", 0, 0, 0], ["Se", "1b", 0, 0, 0.5], ["Se", "2d", "1/3", "2/3", 0.8514]], "relaxed_in": "r²SCAN+rVV10", "starting_structure": "a guess, made by putting other elements into another crystal's structure, with its cell estimated from like compounds, by learned potentials and a fit to DFT's volumes"}, "values": {"host_band_gap_eV": 2.96, "stable_charges": [2, 1, 0], "further_charges_may_be_stable": true, "transition_levels": [{"charges": "+2/+1", "above_valence_band_eV": 1.55, "below_conduction_band_eV": 1.41}, {"charges": "+1/0", "above_valence_band_eV": 2.69, "below_conduction_band_eV": 0.27}], "formation_energy_with_fermi_level_at_valence_band_top_eV": {"+2": -3.67, "+1": -2.12, "0": 0.56}, "formation_energy_with_fermi_level_in_mid_gap_eV": -0.72, "growth_for_these_energies": {"favours_the_defect": "most", "chemical_potentials_from_elements_at_0_K_eV": {"Se": -4.5}, "in_equilibrium_with": ["the phases into which the crystal would decompose, in its place", "elemental Ra", "solid RaSe (structure by analogy)"]}, "opposite_growth": {"chemical_potentials_from_elements_at_0_K_eV": {"Se": -0.18}, "in_equilibrium_with": ["the phases into which the crystal would decompose, in its place", "solid RaSe (structure by analogy)", "solid RaSe₃ (structure by analogy)"], "adds_to_formation_energy_eV": 4.32}, "unpaired_electrons": {"+2": 0, "+1": 1, "0": 0}, "capture_of_a_carrier": {"charge_before": 1, "captures": "hole", "zero_phonon_line_eV": 1.55, "relaxation_energy_eV": 0.59, "mean_phonon_energy_meV": 15, "huang_rhys_factor": 40.3, "classical_barrier_to_nonradiative_capture_eV": 0.39, "emission_peak_if_radiative_eV": 0.96, "emission_width_at_300_K_eV": 0.42}}, "ground_state": {"method": "r²SCAN+rVV10", "program": "our DFT code", "energy_above_hull_meV_per_atom": 22, "magnetic_order": "none"}, "notes_on_the_results": {"notes": ["Aligned by the mean electrostatic potential, HSE06's valence-band top lies 0.33 eV below r²SCAN+rVV10's, and its conduction-band bottom 0.17 eV above r²SCAN+rVV10's, whose gap is 2.46 eV with the supercell's settings. These values leave out spin–orbit coupling, which narrows the ground state's gap by 0.14 eV. Unless it is said below, a deep level stays put while those edges move, so its depth changes by that edge's shift.", "At a charge of +2, its 3 nearest Sr (at first 3.19 Å away) move about 0.3 Å outwards, and its 3 nearest Ra (at first 3.37 Å away) move about 0.2 Å outwards. At a charge of +1, with one unpaired electron and 60% of the atoms' spin on three Ra and three Sr, its 3 nearest Sr (at first 3.19 Å away) move about 0.15 Å outwards, and its 3 nearest Ra (at first 3.37 Å away) move about 0.05 Å outwards. At a charge of 0, its 3 nearest Sr (at first 3.19 Å away) move by under 0.05 Å on average, and its 3 nearest Ra (at first 3.37 Å away) move about 0.05 Å inwards.", "These energies put the crystal 22 meV per atom above its competing phases of other formulas, which is within the functional's error, so it is taken as level with them, which narrows the chemical potentials' range or fixes them.", "At a charge of +1 the defect can capture a hole from the valence-band top, which frees 1.55 eV. The atoms then move, by 4.8 amu^½ Å in mass-weighted distance, and give 0.59 eV to phonons, so the emission peaks at 0.96 eV. Of that relaxation, 0.21 eV is the correction for the cell's size, mostly for the ions' polarisation beyond it. The motion and its forces are only those within the cell. By the forces that set off that motion, the phonons' mean energy is 15 meV, and so the Huang–Rhys factor is 40. That makes the band 0.22 eV wide at half its height in the cold, and 0.42 eV at 300 K. The two states' parabolas cross 0.39 eV up, which is the classical barrier to capture without light. Any error in HSE06's gap passes into these energies. Stiff modes rule the phonons' mean energy, so the Huang–Rhys factor is a lower bound. In our tests in GaN, this method's emission peaks were 0.15 to 0.9 eV too low.", "No run was made at a negative charge, since the search stops where PBEsol shows no level of the defect's own for more electrons, so such a state isn't ruled out.", "With the Fermi level less than 2.12 eV above the valence-band top its energy is below zero, so it would form until it had pushed the Fermi level back.", "HSE06 often makes so wide a gap too narrow, by a few tenths of an eV or, in the widest, by over 2 eV, so levels may lie further from one edge or both than is given, and one just inside the true gap may be missed. The edges' error also passes into the formation energies of charged states, and of those with a shallow or localised carrier."]}, "run_times": {"this_property": ["Our DFT code, r²SCAN single point, 2 runs (6 atoms): 9 s (50 k-points) and 15 s (243 k-points) on 4 vCPUs (Intel Xeon).", "Our DFT code, r²SCAN single point with band energies, 3 runs (6 atoms): from 8 s (72 k-points, bands at 4 k-points) to 17 s (50 k-points, bands at 52 k-points) on 4 vCPUs (Intel Xeon), summing to 38 s.", "Our DFT code, HSE06 single point with band energies (6 atoms, 50 k-points, bands at 1 k-point): 1.7 min on 16 vCPUs (Intel Xeon).", "Our DFT code, r²SCAN DFPT Γ-point phonons, permittivity and Born charges with their ground state (6 atoms, 72 k-points, 72-point k-mesh for the field's response in a reduced basis, 400-point k-mesh for the sum of the electric susceptibility): 3.1 min on 16 vCPUs (Intel Xeon).", "pydefect, finite-size charge corrections, 9 runs: 2 to 3 s each on 4 vCPUs, summing to 19 s.", "Its runs, timed or not, include those on the perfect crystal, and any on an element, but not those behind its hull of competing phases."]}}